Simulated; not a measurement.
{"formula": "ZrNi2Si2", "space_group": "I4/mmm", "property": "vacancy", "of": {"defect": "Si vacancy", "charge": 0}, "method": {"name": "r²SCAN supercell, relaxed in a fixed cell", "program": "dft", "known_error": "In 25 pure metals the vacancy's energy was 0.3 eV from the measured one on average and up to 1.1 eV off; no alloy or metallic compound was checked, and of magnetic compounds only two oxides, whose O vacancies were 0.3 and 0.9 eV too high."}, "notes": ["It is in a supercell of 60 atoms that repeats every 9.6 Å.", "In the compound the chemical potential of Si is at most its element's, and wherever it is lower, the vacancy costs less by as much."], "structure": {"cell": {"a": 3.752, "c": 9.636}, "sites": [["Zr", "2a", 0, 0, 0], ["Ni", "4d", 0, 0.5, 0.25], ["Si", "4e", 0, 0, 0.3792]], "relaxed_in": "r²SCAN", "starting_structure": "a measured one from the Crystallography Open Database"}, "values": {"formation_energy_with_its_atom_put_in_its_element_eV": 3.0, "the_same_with_no_atom_moved_eV": 3.27, "element_as": "Si (space group Fd-3m)", "change_of_net_moment_muB": 0.0}, "ground_state": {"method": "r²SCAN", "program": "dft", "energy_above_hull_meV_per_atom": 0, "magnetic_order": "none"}, "notes_on_the_results": {"notes": ["Relaxing moves the nearest atoms: 4 Ni by 0.12 Å inwards; 1 Si by 0.24 Å inwards.", "A learned potential (PET-OMat) gave DFT its first guess, and found no other low minimum by pushing the atoms around this vacancy."]}, "run_times": {"this_property": ["The learned potential PET-OMat, relaxations of a supercell with a vacancy (59 atoms, 1 defect position): 26 s on 16 vCPUs (AMD EPYC).", "r²SCAN relaxation in a fixed cell, 2 runs (3×3×3 k-mesh, 4 steps): 41 s (60 atoms) and 43 s (59 atoms) on 16 vCPUs (AMD EPYC).", "r²SCAN single point, 5 runs: from 20 s (5 atoms, 2,160 k-points) to 1.8 min (59 atoms, 180 k-points) on 16 vCPUs (AMD EPYC), summing to 5.6 min.", "r²SCAN single point (5 atoms, 324 k-points): 7 s on 4 vCPUs (AMD EPYC).", "Together these used 2.0 vCPU-hours.", "Its runs, timed or not, include those on the perfect crystal, but not any shared ones behind its element's energy."]}}